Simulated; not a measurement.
{"formula": "K3Cu2HP4O14", "space_group": "P-1", "property": "band gap", "method": {"name": "HSE06, without phonons or spin–orbit coupling", "program": "dft", "known_error": "In our tests on nine magnetic oxides of copper, HSE06's gap was always wider than the measured one, by 1.4 eV on average."}, "notes": ["Whether the gap is direct is judged in the zone of the magnetic cell, which is twice as large as the crystal's primitive cell and folds its bands.", "Excitations within a partly filled d shell can absorb light far below this gap.", "The remaining notes are on the crystal's structure and ground state.", "r²SCAN can choose the wrong magnetic order, or give one to a crystal that really has none."], "structure": {"cell": {"a": 5.263, "b": 5.542, "c": 12.717, "alpha": 90.64, "beta": 100.43, "gamma": 117.07}, "sites": [["K", "1a", 0, 0, 0], ["K", "2i", 0.204, 0.852, 0.5637], ["Cu", "2i", 0.0249, 0.7676, 0.2798], ["H", "1e", 0.5, 0.5, 0], ["P", "2i", 0.412, 0.466, 0.3411], ["P", "2i", 0.4386, 0.7055, 0.1484], ["O", "2i", 0.2357, 0.1171, 0.8094], ["O", "2i", 0.2539, 0.378, 0.6232], ["O", "2i", 0.255, 0.8389, 0.1696], ["O", "2i", 0.2694, 0.6353, 0.3733], ["O", "2i", 0.2865, 0.1846, 0.3765], ["O", "2i", 0.3438, 0.4339, 0.2106], ["O", "2i", 0.3646, 0.6025, 0.0293]], "relaxed_in": "r²SCAN", "starting_structure": "a calculated one from the Materials Project"}, "values": {"band_gap_eV": 4.41, "gap_type": "indirect", "least_direct_gap_eV": 4.45, "sizes_of_the_largest_moments_within_atomic_spheres_μB": {"Cu": 0.79}}, "ground_state": {"method": "r²SCAN", "program": "dft", "energy_above_hull_meV_per_atom": 0, "band_gap_eV": 1.78, "magnetic_order": "antiferromagnetic"}, "run_times": {"this_property": ["HSE06 single point with band energies (48 atoms, 12 k-points, bands at 5 k-points, spin-polarised): 1.7 min on 32 vCPUs (AMD EPYC)."]}}